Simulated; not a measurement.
{"formula": "Ba2BiIrO6", "space_group": "Fm-3m", "property": "shifts of the vibrations at Γ with pressure", "method": {"name": "harmonic modes at Γ, from force constants by displacements in r²SCAN, in cells with 2% less and more volume, with the shape and atoms relaxed, in the same magnetic order", "program": "The DFT code, with our own scripts for the modes and their slopes", "known_error": "In our only test on a metal, Sb, the slope was nearly twice the measured one, while in 14 insulators without moments, half of 62 measured slopes, all under 10 cm⁻¹ per GPa, were met within 0.4."}, "notes": ["A Grüneisen parameter is −d ln ν/d ln V, and a slope is that times the frequency over the bulk modulus, both at zero pressure and 0 K.", "A line whose frequency is imaginary or zero is given no shift.", "In our tests, two codes' Grüneisen parameters differed by up to 0.15 for lines above 170 cm⁻¹, and mostly by up to 0.4 for those from 90 to 150, and none under 90 was compared. For a line near 90 cm⁻¹ that pressure softens fast, they were −5.9 and −4.4.", "A negative frequency is an imaginary one.", "The k-points can move a metal's low modes far: in our tests a denser mesh raised one by half in one metal, and made a large imaginary one real in another.", "The vibrations are calculated without spin–orbit coupling, which can shift them with such heavy atoms.", "The remaining notes are on the crystal's structure and ground state.", "Without a U, r²SCAN can turn an insulating oxide or halide with moments into a metal.", "The magnetic orders were compared without spin–orbit coupling, which is strong on Ir, and can change which is lowest.", "r²SCAN can give a metal moments that are too large, or that the real one lacks, and can choose the wrong order."], "caution": "Some of these results are doubtful; see the notes after them.", "structure": {"cell": {"a": 8.498}, "sites": [["Ba", "8c", 0.25, 0.25, 0.25], ["Bi", "4a", 0, 0, 0], ["Ir", "4b", 0.5, 0.5, 0.5], ["O", "24e", 0.2683, 0, 0]], "relaxed_in": "r²SCAN", "starting_structure": "a calculated one from the Materials Project"}, "values": {"highest_mode_slope_cm-1_per_GPa": null, "highest_mode_gruneisen_parameter": null, "least_gruneisen_parameter_of_modes_from_50_cm-1": null, "modes": [{"frequency_cm-1": -146, "symmetry": "T2g", "allowed_in": "Raman", "gruneisen_parameter": null, "slope_cm-1_per_GPa": null, "kinetic_energy_and_motion": "O 100%; bends IrO₆ groups"}, {"frequency_cm-1": -93, "symmetry": "T1g", "allowed_in": "neither Raman nor infrared", "gruneisen_parameter": null, "slope_cm-1_per_GPa": null, "kinetic_energy_and_motion": "O 100%; turns IrO₆ groups"}, {"frequency_cm-1": 85, "symmetry": "T1u", "allowed_in": "infrared", "gruneisen_parameter": null, "slope_cm-1_per_GPa": null, "kinetic_energy_and_motion": "Ba 59%, Ir 20%, O 17%"}, {"frequency_cm-1": 92, "symmetry": "T2g", "allowed_in": "Raman", "gruneisen_parameter": null, "slope_cm-1_per_GPa": null, "kinetic_energy_and_motion": "Ba 100%"}, {"frequency_cm-1": 128, "symmetry": "T1u", "allowed_in": "infrared", "gruneisen_parameter": null, "slope_cm-1_per_GPa": null, "kinetic_energy_and_motion": "Bi 68%, O 20%"}, {"frequency_cm-1": 190, "symmetry": "T2u", "allowed_in": "neither Raman nor infrared", "gruneisen_parameter": null, "slope_cm-1_per_GPa": null, "kinetic_energy_and_motion": "O 100%; bends IrO₆ groups"}, {"frequency_cm-1": 284, "symmetry": "T1u", "allowed_in": "infrared", "gruneisen_parameter": null, "slope_cm-1_per_GPa": null, "kinetic_energy_and_motion": "O 63%, Ir 35%; bends IrO₆ groups"}, {"frequency_cm-1": 311, "symmetry": "Eg", "allowed_in": "Raman", "gruneisen_parameter": null, "slope_cm-1_per_GPa": null, "kinetic_energy_and_motion": "O 100%; stretches Ir–O antisymmetrically"}, {"frequency_cm-1": 433, "symmetry": "T1u", "allowed_in": "infrared", "gruneisen_parameter": null, "slope_cm-1_per_GPa": null, "kinetic_energy_and_motion": "O 88%; stretches Ir–O antisymmetrically"}, {"frequency_cm-1": 720, "symmetry": "A1g", "allowed_in": "Raman", "gruneisen_parameter": null, "slope_cm-1_per_GPa": null, "kinetic_energy_and_motion": "O 100%; stretches Ir–O symmetrically"}], "bulk_modulus_GPa": 142}, "ground_state": {"method": "r²SCAN", "program": "dft", "energy_above_hull_meV_per_atom": 26, "magnetic_order": "ferromagnetic"}, "notes_on_the_results": {"notes": ["In frozen waves, with the same functional and other k-points, the mode nearest to the one at 146i cm⁻¹ lies at 93i, so that frequency is doubtful.", "In frozen waves, with the same functional and other k-points, the mode nearest to the one at 311 cm⁻¹ lies at 283, so that frequency is doubtful.", "The line at 92 cm⁻¹ moves too unevenly on the two sides to have a single slope. Squeezing and stretching give Grüneisen parameters of 3.24 and 6.43. Any other figure for such a line is the mean of the two sides', and counts as no value.", "If it's really a metal, free electrons largely hide the infrared lines.", "Unless it comes from the unevenness of this run's forces, an imaginary frequency means that in r²SCAN the crystal would distort along that vibration. Moving the atoms along the vibration at 146i cm⁻¹ would lower the space group to R-3m or Immm, or further, depending on how its components are combined.", "No shift counts as a value, since the structure comes out unstable.", "In at least one of the cells the forces are far from proportional to the displacements, so these figures are rough.", "Its harmonic spectrum, by frozen waves, has a mode of 525i cm⁻¹ at X, so the crystal may distort at 0 K, and all of this is for the undistorted structure. r²SCAN can invent an imaginary mode in a magnetic metal: in our test it gave a stable ferromagnet (hcp Co) a large one, in two programs.", "The remaining notes are on the crystal's structure and ground state.", "Another structure of this formula, one from the Materials Project in space group P-1, lies 5 meV per atom below the crystal.", "The Ir ions lie on a symmetry axis and, by a rough count from the net moment, may have their d level partly filled. Uniform strains that split it led to no clearly lower state, but no run started from a Jahn–Teller distortion that alternates from ion to ion. So r²SCAN could have missed a gap that needs such a distortion, or an order of the orbitals or charges.", "Spin–orbit coupling takes the ground state's density of states at the Fermi level from 0.41 to 0.18 per eV per atom."]}, "run_times": {"this_property": ["r²SCAN relaxation in a fixed cell, 3 runs (10 atoms, 8×8×8 k-mesh, spin-polarised): from 9 s (1 step) to 13 s (3 steps) on 16 vCPUs (AMD EPYC), summing to 33 s.", "r²SCAN finite-difference Γ-point phonons with their ground state, 3 runs (10 atoms, 8×8×8 k-mesh, spin-polarised): 10 to 24 min each on 16 vCPUs, summing to 45 min.", "Together these used 12 vCPU-hours."]}}